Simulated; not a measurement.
{"formula": "BaAu2P4", "space_group": "Fddd", "property": "phonon spectrum", "method": {"name": "harmonic phonons by finite displacements in r²SCAN", "program": "The DFT code for the forces and phonopy 4.13 for the interpolation, with our own scripts for the force constants and sums", "known_error": "In our tests of r²SCAN on insulators without moments, the highest optical frequency at Γ, without any longitudinal shift, was typically 1.3% from the measured one (91 crystals) and the entropy at 298 K 1.2% (62), with nine in ten within about 6 and 4%, but one soft polar mode was 30% too low."}, "notes": ["The force constants are from frozen waves at 5 distinct wavevectors, on a superlattice that is at least 11 Å across.", "The LO–TO splitting is from Born charges and ε∞ found by perturbation theory with r²SCAN.", "The sums over the modes are given whether or not the crystal survives to each temperature, and leave out anharmonicity and thermal expansion.", "An instability between the calculated wavevectors could be missed, as could a weak one to a uniform strain.", "The Debye temperature is that of a Debye spectrum with the same mean frequency, and can lie far from the usual one, which rests on the sound waves.", "The dispersion's lines are in the reciprocal axes of the conventional cell, and run from Γ up to the wave that doubles the primitive cell. A point with * is interpolated, which is least sure for the lowest branches, and can make a real mode imaginary. At ζ = 0 the longitudinal modes have their shift for that direction.", "Wavevectors q are in the reciprocal axes of the conventional cell. After ≡ comes the shortest equivalent one.", "The values leave out spin–orbit coupling."], "caution": "The crystal's structure or ground state is in some doubt; see the notes after the results.", "structure": {"origin_choice": 2, "cell": {"a": 6.456, "b": 9.061, "c": 22.313}, "sites": [["Ba", "8a", 0.125, 0.125, 0.125], ["Au", "16g", 0.125, 0.125, 0.2892], ["P", "32h", 0.0638, 0.0116, 0.546]], "relaxed_in": "r²SCAN", "starting_structure": "a measured one from the Crystallography Open Database"}, "values": {"has_imaginary_modes": false, "highest_frequency_cm-1": 454, "optical_frequencies_at_gamma_cm-1": [21, 29, 35, 48, 56, 64, 64, 70, 71, 73, 74, 76, 83, 87, 92, 123, 125, 134, 141, 146, 152, 258, 261, 305, 306, 306, 307, 321, 325, 329, 330, 415, 418, 430, 430, 442, 444, 453, 454], "frequencies_at_zone_boundary_cm-1": {"q = (0, 0, 1)": [12, 12, 19, 19, 37, 37, 43, 43, 64, 64, 72, 72, 73, 73, 85, 85, 95, 95, 124, 124, 141, 141, 148, 148, 259, 259, 305, 305, 307, 307, 325, 325, 328, 328, 417, 417, 430, 430, 443, 443, 454, 454], "q = (1/2, 1/2, 1/2)": [32, 40, 47, 48, 49, 50, 53, 57, 57, 61, 64, 69, 69, 74, 80, 81, 85, 86, 102, 114, 146, 146, 187, 217, 217, 231, 311, 311, 312, 314, 324, 324, 328, 331, 411, 425, 426, 437, 440, 440, 448, 449], "q = (1, 0, 0) ≡ (0, 1, 1)": [32, 32, 50, 50, 57, 57, 61, 61, 69, 69, 72, 72, 79, 79, 105, 105, 106, 106, 122, 122, 122, 122, 194, 194, 198, 198, 313, 313, 313, 313, 333, 333, 335, 335, 426, 426, 426, 426, 442, 442, 443, 443], "q = (0, 1, 0)": [40, 40, 41, 41, 59, 59, 62, 62, 67, 67, 72, 72, 80, 80, 104, 104, 106, 106, 118, 118, 126, 126, 192, 192, 200, 200, 313, 313, 314, 314, 333, 333, 335, 335, 425, 425, 427, 427, 442, 442, 443, 443]}, "dispersion_cm-1": {"(ζ, 0, 0)": {"ζ = 0": [0, 0, 0, 24, 29, 35, 48, 56, 63, 64, 70, 73, 74, 76, 83, 85, 87, 92, 123, 125, 136, 141, 146, 152, 258, 261, 306, 306, 307, 312, 321, 325, 329, 330, 415, 418, 430, 430, 442, 444, 453, 454], "ζ = 1/2*": [34, 36, 45, 48, 51, 52, 56, 58, 67, 69, 74, 75, 78, 79, 83, 88, 92, 93, 104, 113, 125, 127, 185, 190, 236, 237, 310, 311, 315, 317, 318, 319, 333, 333, 415, 417, 431, 431, 444, 445, 446, 446], "ζ = 1": [32, 32, 50, 50, 57, 57, 61, 61, 69, 69, 72, 72, 79, 79, 105, 105, 106, 106, 122, 122, 122, 122, 194, 194, 198, 198, 313, 313, 313, 313, 333, 333, 335, 335, 426, 426, 426, 426, 442, 442, 443, 443]}, "(0, ζ, 0)": {"ζ = 0": [0, 0, 0, 21, 30, 35, 48, 56, 63, 70, 71, 73, 74, 76, 76, 83, 87, 92, 123, 125, 134, 141, 147, 152, 258, 261, 305, 306, 306, 310, 321, 325, 329, 330, 415, 418, 430, 430, 442, 444, 453, 454], "ζ = 1/2*": [20, 38, 39, 43, 49, 56, 57, 64, 67, 69, 72, 73, 78, 80, 81, 85, 91, 94, 115, 117, 136, 147, 154, 163, 235, 240, 308, 311, 312, 313, 326, 329, 330, 336, 419, 420, 430, 431, 441, 443, 448, 449], "ζ = 1": [40, 40, 41, 41, 59, 59, 62, 62, 67, 67, 72, 72, 80, 80, 104, 104, 106, 106, 118, 118, 126, 126, 192, 192, 200, 200, 313, 313, 314, 314, 333, 333, 335, 335, 425, 425, 427, 427, 442, 442, 443, 443]}, "(0, 0, ζ)": {"ζ = 0": [0, 0, 0, 21, 29, 35, 48, 56, 63, 64, 70, 71, 73, 74, 83, 87, 92, 97, 123, 125, 134, 143, 146, 152, 258, 261, 305, 306, 306, 307, 321, 325, 329, 330, 415, 418, 430, 430, 442, 444, 453, 454], "ζ = 1/2*": [6, 9, 18, 20, 26, 38, 47, 50, 62, 68, 68, 71, 73, 74, 84, 87, 93, 97, 123, 125, 136, 144, 145, 151, 258, 260, 305, 306, 307, 307, 322, 325, 328, 329, 416, 418, 430, 430, 442, 444, 453, 454], "ζ = 1": [12, 12, 19, 19, 37, 37, 43, 43, 64, 64, 72, 72, 73, 73, 85, 85, 95, 95, 124, 124, 141, 141, 148, 148, 259, 259, 305, 305, 307, 307, 325, 325, 328, 328, 417, 417, 430, 430, 443, 443, 454, 454]}}, "density_of_states": {"bin_width_cm-1": 25, "percent_of_modes": [1, 11, 17, 13, 6, 4, 2, 2, 2, 3, 1, 0, 13, 6, 0, 0, 4, 14, 1]}, "mean_frequency_cm-1": 202, "mean_frequency_by_element_cm-1": {"Ba": 64, "Au": 84, "P": 296}, "debye_temperature_of_the_mean_frequency_K": 388, "widest_gap_cm-1": 71, "branch_groups": [{"branches": 26, "range_cm-1": [0, 261], "kinetic_energy_percent": {"Au": 44, "P": 33, "Ba": 23}}, {"branches": 8, "range_cm-1": [305, 340], "kinetic_energy_percent": {"P": 92}}, {"branches": 8, "range_cm-1": [411, 454], "kinetic_energy_percent": {"P": 100}}], "zero_point_energy_meV_per_atom": 37.7, "vibrational_free_energy_meV_per_atom": {"50 K": 36, "100 K": 31, "200 K": 9, "298 K": -23, "600 K": -162, "1000 K": -404}, "vibrational_entropy_J_per_K_mol_atoms": {"50 K": 6.7, "100 K": 14.9, "200 K": 26.8, "298 K": 35.3, "600 K": 51.7, "1000 K": 64.2}, "isochoric_heat_capacity_J_per_K_mol_atoms": {"50 K": 9.3, "100 K": 14.3, "200 K": 20.0, "298 K": 22.3, "600 K": 24.2, "1000 K": 24.7}, "isochoric_specific_heat_at_298_K_J_per_g_K": 0.239, "mean_on_site_force_constant_N_per_m": {"Ba": 37, "Au": 128, "P": 189}, "rms_displacement_along_one_axis_at_298_K_Å": {"Ba": 0.142, "Au": 0.115, "P": 0.114}, "rms_displacement_along_one_axis_at_0_K_Å": {"Ba": 0.047, "Au": 0.037, "P": 0.052}, "rms_displacement_by_axis_at_298_K_Å": {"Ba": {"a": 0.134, "b": 0.158, "c": 0.133}, "Au": {"a": 0.113, "b": 0.108, "c": 0.125}, "P": {"a": 0.106, "b": 0.112, "c": 0.124}}}, "ground_state": {"method": "r²SCAN", "program": "dft", "energy_above_hull_meV_per_atom": 0, "magnetic_order": "none"}, "notes_on_the_results": {"notes": ["The optical frequencies at Γ are without the shift of the longitudinal modes, which takes none above the highest.", "The zone's boundary is listed only where a wave doubles the cell. The softest mode there has 57% of its kinetic energy on Au, 24% on Ba and 19% on P, and moves the atoms mostly along b.", "The remaining notes are on the crystal's structure and ground state.", "In r²SCAN, a gap as narrow as this crystal's is often half the real one, or less."]}, "run_times": {"this_property": ["r²SCAN single point (14 atoms, 192 k-points): 61 s on 4 vCPUs (AMD EPYC).", "r²SCAN single point, 51 runs: from 21 s (14 atoms, 192 k-points) to 83 s (28 atoms, 96 k-points) on 16 vCPUs (AMD EPYC), summing to 43 min.", "r²SCAN DFPT permittivity and Born charges with their ground state (14 atoms, 96 k-points, 280-point k-mesh for the density and further k-points of its own for the field's response): 66 s on 16 vCPUs (AMD EPYC).", "phonopy, phonon spectrum and thermal properties from given force constants (14 atoms): 4 s on 4 vCPUs (AMD EPYC).", "phonopy, phonon density of states from given force constants (14 atoms): 3 s on 4 vCPUs (AMD EPYC).", "phonopy, phonon dispersion from given force constants (14 atoms): 3 s on 4 vCPUs (AMD EPYC).", "Together these used 12 vCPU-hours."]}}